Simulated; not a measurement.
{"formula": "FrKPo2", "space_group": "P-6m2", "property": "effective masses", "method": {"name": "r²SCAN+rVV10 without spin–orbit coupling or phonons, as the bare bands' conductivity masses, averaged over each edge's carriers at 300 K", "program": "The DFT code and BoltzTraP2 26.3.1", "known_error": "In our tests on two lead chalcogenides, of whose gaps spin–orbit coupling takes much, masses without it were about four times the measured ones or more."}, "notes": ["A carrier's mass is the harmonic mean over directions.", "The distance to the next band is the least at one k-point, among the states within 0.1 eV of the edge.", "Spin–orbit coupling splits a degenerate valence top, and can make the holes' density-of-states mass lighter.", "The remaining notes are on the crystal's structure and ground state.", "Nearly all the compounds of Fr and Po from which the hull is built are copies of like elements' compounds, so a missing competing phase is likelier than usual.", "Without spin–orbit coupling, the gap in r²SCAN+rVV10 of a compound of Pb, Bi or Po can be far wider than the real one, as it is in PbTe and Bi₂Te₃.", "With spin–orbit coupling a gap in r²SCAN+rVV10 is usually too narrow, so it needn't be nearer the real one than the gap without."], "caution": "Some of these results are doubtful; see the notes after them.", "structure": {"cell": {"a": 5.881, "c": 7.031}, "sites": [["Fr", "1a", 0, 0, 0], ["K", "1d", "1/3", "2/3", 0.5], ["Po", "2i", "2/3", "1/3", 0.2885]], "relaxed_in": "r²SCAN+rVV10", "starting_structure": "a guess, made by putting other elements into another crystal's structure, with its cell estimated from like compounds, by learned potentials and a fit to DFT's volumes"}, "values": {"electron_mass_mₑ": 0.24, "electron_masses_by_direction_mₑ": {"in the ab plane": 0.86, "along c": 0.096}, "electron_density_of_states_mass_mₑ": 0.38, "effective_density_of_conduction_states_at_300_K_per_cm3": 5.9e+18, "conduction_bottom_at": "A", "distance_to_the_next_conduction_band_eV": 2.52, "hole_mass_mₑ": 1.6, "hole_masses_by_direction_mₑ": {"in the ab plane": 4.1, "along c": 0.75}, "hole_density_of_states_mass_mₑ": 4.9, "effective_density_of_valence_states_at_300_K_per_cm3": 2.7e+20, "valence_top_at": "Γ", "distance_to_the_next_valence_band_eV": 0.0}, "ground_state": {"method": "r²SCAN+rVV10", "program": "dft", "energy_above_hull_meV_per_atom": 67, "magnetic_order": "none"}, "notes_on_the_results": {"notes": ["Spin–orbit coupling, which is left out, takes much of HSE06's gap, so the real masses may be far from these, and even several times lighter.", "Two bands meet at the valence top, to within 5 meV.", "Spin–orbit coupling may invert these bands, which would make these masses false.", "The remaining notes are on the crystal's structure and ground state.", "Spin–orbit coupling takes the ground state's density of states at the Fermi level from 0.00 to 0.26 per eV per atom."]}, "run_times": {"this_property": ["r²SCAN+rVV10 single point with band energies, 3 runs (4 atoms, 135 k-points): from 26 s (bands at 32 k-points) to 76 s (bands at 165 k-points) on 4 vCPUs (Intel Xeon), summing to 2.9 min.", "r²SCAN+rVV10 single point with band energies, 3 runs (4 atoms, 135 k-points): from 34 s (bands at 244 k-points) to 38 s (bands at 320 k-points) on 16 vCPUs (Intel Xeon), summing to 1.8 min.", "BoltzTraP2, band interpolation and Boltzmann transport (4 atoms, 3 bands, 565 irreducible k-points): 21 s on 4 vCPUs (Intel Xeon).", "Together these used 41 vCPU-minutes."]}}